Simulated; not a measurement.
{"formula": "Ba4Bi3F17", "space_group": "P1", "property": "surface energy and band edges", "of": {"face": "(0 1 1)", "terminations": ["F, with F at 0.37 Å and Bi at 0.49 Å beneath it as cut", "F, with F at 0.15 Å, BaBiF at 0.36 Å, F at 0.54 Å, F at 0.70 Å and BaF2 at 1.05 Å beneath it as cut"]}, "method": {"name": "r²SCAN on a slab", "program": "dft"}, "notes": ["The slab's two sides differ, so its energy and stress are their means, and any pair of numbers is in the order of the terminations.", "The slab is bare and stoichiometric. A learned potential (PET-OMat) chose its cut.", "The values leave out spin–orbit coupling.", "The remaining notes are on the crystal's structure and ground state.", "Without spin–orbit coupling, the gap in r²SCAN of a compound of Pb, Bi or Po can be far wider than the real one, as it is in PbTe and Bi₂Te₃.", "With spin–orbit coupling a gap in r²SCAN is usually too narrow, so it needn't be nearer the real one than the gap without."], "caution": "Some of these results are doubtful; see the notes after them.", "structure": {"cell": {"a": 9.43, "b": 9.477, "c": 9.53, "alpha": 72.69, "beta": 72.76, "gamma": 72.93}, "sites": [["Ba", "1a", 0, 0, 0], ["Ba", "1a", 0.0394, 0.6259, 0.791], ["Ba", "1a", 0.1968, 0.9508, 0.3683], ["Ba", "1a", 0.2467, 0.5773, 0.1722], ["Ba", "1a", 0.3677, 0.2018, 0.9396], ["Ba", "1a", 0.4191, 0.8372, 0.7455], ["Ba", "1a", 0.5709, 0.1577, 0.3276], ["Ba", "1a", 0.6165, 0.7824, 0.1115], ["Bi", "1a", 0.1219, 0.2722, 0.5979], ["Bi", "1a", 0.4618, 0.5055, 0.5209], ["Bi", "1a", 0.6911, 0.425, 0.8978], ["Bi", "1a", 0.7808, 0.0663, 0.671], ["Bi", "1a", 0.8422, 0.7349, 0.4421], ["Bi", "1a", 0.9254, 0.3511, 0.2187], ["F", "1a", 0.0396, 0.0467, 0.6725], ["F", "1a", 0.0479, 0.8139, 0.2694], ["F", "1a", 0.0506, 0.5437, 0.5105], ["F", "1a", 0.0977, 0.1521, 0.1317], ["F", "1a", 0.1226, 0.2832, 0.3431], ["F", "1a", 0.1315, 0.4352, 0.0371], ["F", "1a", 0.171, 0.7472, 0.9208], ["F", "1a", 0.2314, 0.1038, 0.7955], ["F", "1a", 0.2624, 0.4039, 0.7012], ["F", "1a", 0.288, 0.7154, 0.6022], ["F", "1a", 0.3127, 0.8894, 0.0546], ["F", "1a", 0.3294, 0.0623, 0.5109], ["F", "1a", 0.3506, 0.3845, 0.413], ["F", "1a", 0.3827, 0.6791, 0.3189], ["F", "1a", 0.4477, 0.0321, 0.1936], ["F", "1a", 0.4831, 0.346, 0.0776], ["F", "1a", 0.5055, 0.4837, 0.7663], ["F", "1a", 0.5211, 0.6265, 0.9786], ["F", "1a", 0.5655, 0.2349, 0.6089], ["F", "1a", 0.573, 0.9713, 0.8394], ["F", "1a", 0.6019, 0.6942, 0.4552], ["F", "1a", 0.6511, 0.4371, 0.3142], ["F", "1a", 0.6645, 0.9348, 0.5453], ["F", "1a", 0.7065, 0.174, 0.8752], ["F", "1a", 0.7568, 0.6334, 0.7144], ["F", "1a", 0.7626, 0.9102, 0.233], ["F", "1a", 0.7983, 0.244, 0.1051], ["F", "1a", 0.8152, 0.535, 0.0157], ["F", "1a", 0.8529, 0.8692, 0.8865], ["F", "1a", 0.8638, 0.3084, 0.5902], ["F", "1a", 0.8667, 0.1338, 0.3947], ["F", "1a", 0.914, 0.5937, 0.2555], ["F", "1a", 0.9549, 0.8435, 0.5646], ["F", "1a", 0.9722, 0.3331, 0.8182]], "relaxed_in": "r²SCAN", "starting_structure": "a calculated one from the Materials Project", "slab": {"atoms": 144, "thickness_A": 21.4, "surface_cell": {"a": 9.43, "b": 11.26, "gamma": 90.2}}}, "values": {"mean_surface_energy_J_per_m2": null, "ionisation_energy_eV": null, "electron_affinity_eV": null}, "ground_state": {"method": "r²SCAN", "program": "dft", "energy_above_hull_meV_per_atom": 0, "magnetic_order": "none"}, "notes_on_the_results": {"notes": ["As cut, the slab has an electric field inside, from a polar cut or from charge that passes between its sides, and it wasn't relaxed. Another termination of this face needn't have one. Such a field tilts a slab's levels, and makes its energy depend on its thickness. So its figures are unreliable, and none is given as a value.", "The cut breaks 15.1 Ba–F (2.64 to 3.14 Å) and 6.6 Bi–F (2.39 to 2.58 Å) bonds per nm², besides 0.9 F–F (2.82 Å) contacts, for the two new faces together.", "The remaining notes are on the crystal's structure and ground state.", "The ground state's band edges weren't searched for again with spin–orbit coupling, so its gap with that may be too wide."], "on_the_method": {"known_error": "None applies, since it gives no value."}}, "run_times": {"this_property": ["The learned potential PET-OMat, first guess at the structure, which DFT may not use (48 atoms): 12 s on 4 vCPUs (AMD EPYC).", "The learned potential PET-OMat, screening and relaxations of candidate slabs, 8 runs: from 11 s (at most 128 atoms) to 7.2 min (at most 200 atoms, 6 faces) on 16 vCPUs, summing to 25 min.", "r²SCAN single point, 22 runs: from 16 s (48 atoms, 3×3×3 k-mesh) to 20 min (144 atoms, 36 k-points, cell with vacuum) on 16 vCPUs, summing to 93 min.", "r²SCAN single point, 2 runs (240 atoms, 16 k-points, cell with vacuum): 15 to 22 min each on 32 vCPUs (Intel Xeon).", "r²SCAN single point with band energies, 2 runs (48 atoms, bands at 1 k-point): 15 s (8 k-points) and 24 s (12 k-points) on 16 vCPUs (Intel Xeon).", "HSE06 single point with band energies (48 atoms, 8 k-points, bands at 1 k-point): 40 s on 32 vCPUs (Intel Xeon).", "Together these used 51 vCPU-hours.", "These runs were for 10 cuts of its faces together."]}}